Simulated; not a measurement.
{"formula": "Ba5Ta4O15", "space_group": "P-3m1", "property": "elastic stiffness", "method": {"name": "r²SCAN, from the stresses under strains of about 1% with the atoms relaxed, at 0 K", "program": "dft", "known_error": "In our tests of r²SCAN on semiconductors and insulators without moments, the bulk modulus was typically 6% from the measured one (167 crystals), and the shear modulus 4%, mostly too high (57)."}, "notes": ["The constants are the independent ones, in Voigt's notation, with x along a and y in the plane of a and b.", "The first three moduli are a polycrystal's, as Hill's means of Reuss's and Voigt's bounds, and they give the sound speeds and the Debye temperature. The hydrostatic bulk modulus is a single crystal's, in the limit of zero pressure. The minimum conductivity is Cahill's estimate of what vibrations alone would carry in the same solid fully disordered, at high temperature, and isn't the crystal's.", "An elastically stable crystal can still have unstable vibrations.", "The values leave out spin–orbit coupling.", "The remaining notes are on the crystal's structure and ground state.", "In a wide-gap oxide of Ti, V, Nb, Ta, Mo or W, the gap in r²SCAN is typically 0 to 15% below the measured edge of absorption, by our tests.", "With spin–orbit coupling a gap in r²SCAN is usually too narrow, so it needn't be nearer the real one than the gap without."], "values": {"bulk_modulus_GPa": 127, "shear_modulus_GPa": 67.2, "young_modulus_GPa": 171, "poisson_ratio": 0.28, "elastically_stable": true, "elastic_constants_GPa": {"C11": 252, "C12": 83.6, "C13": 73.0, "C33": 194, "C44": 55.0, "C14": 16.3}, "density_g_per_cm3": 7.94, "hydrostatic_bulk_modulus_GPa": 126, "bulk_modulus_bounds_GPa": [126, 129], "shear_modulus_bounds_GPa": [64.2, 70.2], "universal_anisotropy_index": 0.48, "bulk_over_shear_modulus": 1.9, "young_moduli_along_x_y_z_GPa": [203, 203, 162], "linear_compressibilities_along_x_y_z_per_TPa": [2.22, 2.22, 3.48], "longitudinal_sound_speed_km_per_s": 5.23, "transverse_sound_speed_km_per_s": 2.91, "mean_sound_speed_km_per_s": 3.24, "debye_temperature_K": 397, "minimum_lattice_thermal_conductivity_W_per_m_K": 1.0}, "structure": {"cell": {"a": 5.8, "c": 11.849}, "sites": [["Ba", "1a", 0, 0, 0], ["Ba", "2d", "1/3", "2/3", 0.2114], ["Ba", "2d", "1/3", "2/3", 0.5679], ["Ta", "2c", 0, 0, 0.3137], ["Ta", "2d", "1/3", "2/3", 0.8962], ["O", "3e", 0.5, 0, 0], ["O", "6i", 0.1633, 0.8367, 0.3859], ["O", "6i", 0.1689, 0.8311, 0.8093]], "relaxed_in": "r²SCAN", "starting_structure": "a measured one from the Crystallography Open Database"}, "ground_state": {"method": "r²SCAN", "program": "dft", "energy_above_hull_meV_per_atom": 0, "magnetic_order": "none"}, "run_times": {"this_property": ["r²SCAN relaxation in a fixed cell for the elastic constants, 5 runs (24 atoms, 75 k-points): from 12 s (1 step) to 2.1 min (8 steps) on 16 vCPUs, summing to 5.7 min."]}}